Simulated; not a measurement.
{"what": "the Se 3d, Si 2p, Al 2p and N 1s XPS lines at a defect", "defect": "a dangling bond on N, backed by two Si and one Al", "passivant": "Se in place of the N", "place": "1.1 Å into the amorphous Si₃N₄ from interface 1, the metal face, (0001), of Al₀.₂₅Ga₀.₇₅N under Si₃N₄", "stack": "Si₃N₄ on the polar faces of Al₀.₂₅Ga₀.₇₅N", "model": "The clean cell has 292 atoms and is 11.5 × 11.5 Å in the plane. It repeats 12 Å of Al₀.₂₅Ga₀.₇₅N and 11 Å of amorphous Si₃N₄, with no vacuum. In the plane the Al₀.₂₅Ga₀.₇₅N has r²SCAN's lattice constant of GaN (a = 3.184 Å). About a quarter of each plane's cations are Al, at random, but its band edges are an ordered alloy's. The film is one small network of about 3.0 g/cm³, which stands in for the glass. 10% of its atoms are H, which its band edges and permittivity leave out. Interface 1 has ten Ga–N and three Al–N bonds to the film. Interface 2 has seven N–Si bonds to the film, with three threefold N atoms left unbonded to it. Both faces' bonding was chosen by counting electrons, to fill every bond and to offset the crystal's polarisation. In r²SCAN the highest filled level, which lies mostly on N in the film, is 0.5 eV over the channel's valence edge. The cell has one twofold N atom, five fourfold N atoms and one fivefold Si atom. The cell has the bonds of a model of Si₃N₄ on the polar faces of GaN. That is one of 48 networks that were annealed by switching bonds under a model of springs, with 21 H atoms on chosen sorts of site. The learned potential PET-MAD relaxed the lowest, and r²SCAN chose among eight for a low energy, a clean gap, a small field in the channel and a usual density. The cell was aged until 47 anneals and pushes with PET-MAD proposed nothing that r²SCAN put 0.01 eV lower. r²SCAN then relaxed its atoms and its period. A real interface has many local structures, and this is only one.", "method": "XPS binding energies by ΔSCF in VASP 6.6.1, with plane waves to 420 eV and PAW potentials, in the screened hybrid HSE06, the meta-GGA r²SCAN and the GGA PBEsol, each self-consistent. A binding energy is the total energy with one core electron taken from one atom, less the ground state's, with the atoms held. The valence electrons relax about the hole. The hole is spherical and has no spin, and the other core electrons are frozen, so there are no multiplets, spin–orbit splittings, satellites or widths. The structures were relaxed beforehand in our DFT code's HSE06. The runs have the one k-point (¼, ¼, ¼). The electron leaves the cell, and the hole's periodic images are removed by this study's own solution of Komsa and Pasquarello's model, with the layers' calculated optical permittivities. That leaves a lone hole at its nearest interface, with the thick layer on each side going on for ever, and with any layer of under 8.5 Å between them as it is. No layer has free carriers. The defect has the lowest form that a search found near its site, from starts that were built by rule or proposed by learned potentials. It's named as it was built, and its bonds show what it became. Only a few of the added and near atoms have a hole. Most near ones were picked for a bond to an added atom or for the largest change of their potential in our DFT code, so they aren't typical. Each charge has the spin that a search for lower electronic states found in our DFT code, and keeps it with the hole. Of the charges that stayed at the defect, those given are up to three that HSE06 has lowest as the Fermi level crosses the gap of Al₀.₂₅Ga₀.₇₅N, with the one at its top, and the neutral one of a bare O vacancy. None under −4 was tried, and those over +4 only for some impurities and added protons. The defect's own images are removed by that model too, with static permittivities, and its cell is lined up with the clean stack at the far atoms. The PAW files are Al_GW, Ga_d, H, N, Se_GW and Si_GW. VASP's warning from BRMIX comes once, as a charged cell's run starts from neutral atoms' densities, and is harmless there. Where mixing didn't settle, a run went on by direct minimisation, and any error from FEXCP is that first try's.", "known_errors": "Against measurements, this study's HSE06 values (r²SCAN's at metals) were off on average by 0.32 eV (28.4%) in 55 shifts of atoms at interfaces or defects (with the right sign in 50 of the 51 of 0.3 eV or more), 0.33 eV (12.1%) in 16 shifts between layers (with the right sign in 16 of the 16 of 0.3 eV or more) and 0.42 eV (42% of a typical shift of 1 eV) in 38 lines counted from another element's or from a metal's Fermi level. Our marks are 25% with nine right signs in ten for each of the first two groups, and 0.5 eV for the third. By those, the first misses. Without GeO₂'s values, whose miss led us to change Ge's PAW file, the first group was 0.29 eV (26.6%) off, and the first misses. 49 more measured values have no calculated one. A measured peak's assignment to a bonding is itself often inferred, and some were measured on another shell, as Ga's and Ge's 3d. Of the shifts in the first two groups, Si's 36 were 0.20 eV (10.8%) off. As a test of the frozen core, HSE06's shifts between gas molecules were set against all-electron ΔSCF in PySCF: Se 3d was, in one shift, 0.06 eV (2%) too small; Si 2p was, on average over 5 shifts, 0.26 eV (12%) too large; Al 2p was, on average over 2 shifts, 0.15 eV (12%) off; N 1s was, on average over 5 shifts, 0.07 eV (2%) off. In r²SCAN, a cell of twice the area moved six shifts in three clean stacks by up to 0.04 eV (4% of a shift of 1 eV), and a 4 × 4 mesh of k-points by up to 0.01. A shift between two layers includes this model's interface dipole. Its error can only be judged from the band offsets, which have the functional's own error too. In our DFT code's HSE06 its barrier for holes from Al₀.₂₅Ga₀.₇₅N into amorphous Si₃N₄, at its (0001) face, is 0.83 eV (19% of the latter layer's calculated gap) under one laboratory's measurement. Over this study's defects the size checks average 0.02, 0.03 and 0.07 eV at charges 0, ±1 and ±2 (about 9, 3 and 6% of the initial-state changes), though far-reaching forms have none. At ±3 and ±4, where few have one, the correction for the defect's images averages 0.4 eV (25%). No higher charge has one, so those are the least sure. ", "notes": ["With the defect in charge +2, some of its carriers may lie in one of the stack's own traps, and not on the defect; the stack's own bond Ga137–H160 has broken; 5 bonds beyond the defect's own atoms have formed or broken, so the changes include a rearrangement of the stack.", "With the defect in charge +1, some of its carriers may lie in one of the stack's own traps, and not on the defect.", "An unpaired electron splits the lines of the atoms that it lies on, and the values are of the mean.", "A hole and its periodic images can pull an empty level under the filled ones, and the lowest state then has electrons in that level, which sudden photoemission need not put there. Where that happened or was likely, or the run didn't settle, the value is instead that of the state which direct minimisation reaches from the ground state's orbitals, with no empty bands, of which VASP warns. That is so in r²SCAN and PBEsol for N272 in charge +2.", "No value is given where the hole pulls an empty level under the filled ones, and draws electrons into it, which sudden photoemission need not do. That is so in PBEsol for Se293 in charge +1, Si218 in charge +1 and Al144 in charge +1, and in r²SCAN and PBEsol for N272 in charge +1.", "No value is given where it wasn't run, as r²SCAN's hole had drawn electrons into an empty level. That is so in HSE06 for N272 in charge +1."], "conventions": "A shift is positive where the binding energy is higher, and counts from a layer's mean line in the clean stack: Si 2p from that of the amorphous Si₃N₄ and Al 2p and N 1s from that of the Al₀.₂₅Ga₀.₇₅N. A mean line is that of the layer's regular inner atoms, with their mean initial state and the mean screening of up to three of them. A shift's initial-state part is that of the core's Kohn–Sham level in the ground state, and its final-state part is the rest, which comes from how the hole is screened. Each binding energy is calculated as a difference from the same line in a gas, and put on an absolute scale by the measured Si 2p at 107.3 eV in SiH₄ (as given in Ozaki, arXiv:1607.05544, 2016), Al 2p at 79.33 eV in Al(C₅H₇O₂)₃ (as given in Schaaf, Lawrence Berkeley Laboratory preprint LBL-4176, 1975, on an old scale that is probably about 0.2 eV low) and N 1s at 405.56 eV in NH₃ (as given in Huang, J. Chem. Theory Comput., 20, 7990, 2024). A shift uses no measured value. The valence edge of Al₀.₂₅Ga₀.₇₅N is its bulk's, at the layer's middle in the clean stack, in each functional's own bands, and a crystal's includes spin–orbit coupling. Its distance from this cell's last filled level is our DFT code's, with r²SCAN's for PBEsol. A measurement from the Fermi level is higher by that level's height over the edge. An IAO charge is an atom's charge in our DFT code's intrinsic atomic orbitals, in HSE06, without the hole. Atoms keep their numbers in the clean stack. A depth counts from the plane that divides two layers, which an interface's own atoms can lie on either side of. Interface 1 is the metal face, (0001), of Al₀.₂₅Ga₀.₇₅N under Si₃N₄. Interface 2 is the N face, (000-1), of Al₀.₂₅Ga₀.₇₅N under Si₃N₄. Added atoms follow the last. A change is an atom's binding energy with the defect, less its own in the clean stack. Places in Å count from the defect's centre, with z across the layers.", "mean_lines_of_the_clean_stack": [{"line": "Al 2p", "layer": "Al₀.₂₅Ga₀.₇₅N", "inner_atoms": 12, "of_which_a_hole_counts_in_the_mean": 1, "shift_eV": "the zero", "Al 2p binding energy from the valence edge of Al₀.₂₅Ga₀.₇₅N, eV": {"HSE06": 71.43, "r²SCAN": 71.99, "PBEsol": 72.27}, "standard_deviation_of_their_initial_state_shifts_in_PBEsol_eV": 0.06, "slope_of_the_layer's_initial_state_shifts_along_z_in_PBEsol_eV_per_nm": -0.14, "part of the line that is screening by the other layers, in the continuum model, eV": 0.01}, {"line": "N 1s", "layer": "Al₀.₂₅Ga₀.₇₅N", "inner_atoms": 45, "of_which_a_hole_counts_in_the_mean": 1, "shift_eV": "the zero", "N 1s binding energy from the valence edge of Al₀.₂₅Ga₀.₇₅N, eV": {"HSE06": 395.01, "r²SCAN": 395.48, "PBEsol": 395.91}, "slope_of_the_layer's_initial_state_shifts_along_z_in_PBEsol_eV_per_nm": -0.14, "part of the line that is screening by the other layers, in the continuum model, eV": 0.01}, {"line": "Si 2p", "layer": "amorphous Si₃N₄", "inner_atoms": 28, "of_which_a_hole_counts_in_the_mean": 3, "shift_eV": "the zero", "Si 2p binding energy from the valence edge of Al₀.₂₅Ga₀.₇₅N, eV": {"HSE06": 99.85, "r²SCAN": 100.35, "PBEsol": 100.45}, "standard_deviation_of_their_initial_state_shifts_in_PBEsol_eV": 0.46, "part of the line that is screening by the other layers, in the continuum model, eV": -0.02}, {"line": "N 1s", "layer": "amorphous Si₃N₄", "inner_atoms": 38, "of_which_a_hole_counts_in_the_mean": 3, "shift_eV": {"HSE06": 0.16, "r²SCAN": 0.19, "PBEsol": 0.14}, "N 1s binding energy from the valence edge of Al₀.₂₅Ga₀.₇₅N, eV": {"HSE06": 395.16, "r²SCAN": 395.67, "PBEsol": 396.05}, "standard_deviation_of_their_initial_state_shifts_in_PBEsol_eV": 0.32, "part of the line that is screening by the other layers, in the continuum model, eV": -0.02}], "the_same_atoms_in_the_clean_stack": [{"atom": "Si218", "place": "2.0 Å into the amorphous Si₃N₄ from interface 1", "bonds_angstrom": {"N276": 1.728, "N240": 1.763, "N269": 1.77, "N153": 1.87}, "iao_charge": 1.47, "Si 2p shift, eV": {"HSE06": 0.11, "r²SCAN": 0.11, "PBEsol": 0.11}, "parts_of_PBEsol's_shift_eV": {"initial_state": 0.16, "final_state": -0.05}}, {"atom": "Al144", "place": "0.7 Å into the Al₀.₂₅Ga₀.₇₅N from interface 1", "bonds_angstrom": {"N131": 1.874, "N126": 1.882, "N132": 1.91, "N153": 2.041}, "iao_charge": 1.1, "Al 2p shift, eV": {"HSE06": 0.4, "r²SCAN": 0.39}, "parts_of_PBEsol's_shift_eV": {"initial_state": 0.36, "final_state": 0.01}}, {"atom": "N272", "place": "1.1 Å into the amorphous Si₃N₄ from interface 1", "bonds_angstrom": {"Si215": 1.707, "Si201": 1.75, "Ga139": 1.875}, "bond_angles_degrees": [89, 118, 125], "iao_charge": -1.07, "N 1s shift, eV": {"HSE06": -0.48, "r²SCAN": -0.46}, "parts_of_PBEsol's_shift_eV": {"initial_state": -0.87, "final_state": 0.4}}], "with_the_defect": [{"charge": "+2", "net_spin_moment_mu_B": 0, "place": "1.4 Å into the amorphous Si₃N₄ from interface 1", "new_bonds_angstrom": {"Al144–Se293": 2.37, "H160–Si201": 1.54, "Si200–Se293": 2.29, "Si201–N281": 2.14, "Si218–Se293": 2.3, "N272–N278": 1.65}, "broken_bonds_angstrom": {"Ga137–H160": 1.99, "Si201–N278": 2.39}, "atoms_with_a_hole": [{"atom": "Se293", "which": "added", "place": "1.4 Å into the amorphous Si₃N₄ from interface 1", "bonds_angstrom": {"Si200": 2.286, "Si218": 2.3, "Al144": 2.375}, "bond_angles_degrees": [102, 104, 106], "iao_charge": -0.2}, {"atom": "Si218", "which": "bonded to the added Se", "place": "2.1 Å into the amorphous Si₃N₄ from interface 1", "bonds_angstrom": {"N276": 1.703, "N269": 1.772, "N240": 1.773, "Se293": 2.3}, "iao_charge": 1.32, "parts_of_PBEsol's_shift_eV": {"initial_state": 0.7}}, {"atom": "Al144", "which": "bonded to the added Se", "place": "1.0 Å into the Al₀.₂₅Ga₀.₇₅N from interface 1", "bonds_angstrom": {"N131": 1.86, "N126": 1.866, "N132": 1.898, "Se293": 2.375}, "iao_charge": 0.96, "Al 2p shift, eV": {"HSE06": 0.8}, "parts_of_PBEsol's_shift_eV": {"initial_state": 0.87}, "change_eV": {"HSE06": 0.4}, "parts_of_PBEsol's_change_eV": {"initial_state": 0.5}}, {"atom": "N272", "which": "3.4 Å from the defect's centre", "place": "1.3 Å into the amorphous Si₃N₄ from interface 1", "bonds_angstrom": {"N278": 1.646, "Si215": 1.745, "Si201": 1.862, "Ga139": 2.095}, "iao_charge": -0.69, "parts_of_PBEsol's_shift_eV": {"initial_state": 2.39, "final_state": 0.03}}], "near_atoms_angstrom": {"Se293": [0.0, 0.0, 0.0], "Si200": [1.48, -1.7], "Si218": [-1.99, -0.92, 0.69], "Al144": [-2.36], "N240": [-2.83, 0.1], "N269": [-1.46, -1.28, 2.34], "N238": [2.91, -0.95], "N284": [1.55, -1.68, 2.1], "N290": [0.85, -3.1], "N131": [1.07, -1.11, -2.85], "N289": [2.37, 0.87, 2.08], "N241": [-0.06, 2.6, 2.08], "Si213": [0.17, 3.03], "N132": [0.2, 1.94, -2.71], "N272": [1.76, 2.86, -0.06], "N126": [-2.0, -2.69], "H160": [-0.77, 3.37]}, "PBEsol's initial-state changes of the near atoms' lines, with no hole, eV": {"Al144 2p": 0.5, "N240 1s": 0.5}}, {"charge": "+1", "net_spin_moment_mu_B": 1, "hirshfeld_spins_in_dft's_HSE06": {"N272": 0.43}, "place": "1.4 Å into the amorphous Si₃N₄ from interface 1", "new_bonds_angstrom": {"Al144–Se293": 2.37, "H160–Si201": 1.75, "Si200–Se293": 2.29, "Si218–Se293": 2.29}, "atoms_with_a_hole": [{"atom": "Se293", "which": "added", "place": "1.4 Å into the amorphous Si₃N₄ from interface 1", "bonds_angstrom": {"Si218": 2.286, "Si200": 2.289, "Al144": 2.375}, "bond_angles_degrees": [103, 104, 106], "iao_charge": -0.17}, {"atom": "Si218", "which": "bonded to the added Se", "place": "2.1 Å into the amorphous Si₃N₄ from interface 1", "bonds_angstrom": {"N276": 1.705, "N240": 1.772, "N269": 1.774, "Se293": 2.286}, "iao_charge": 1.31, "Si 2p shift, eV": {"r²SCAN": 0.08}, "change_eV": {"HSE06": 0.01, "r²SCAN": -0.03}}, {"atom": "Al144", "which": "bonded to the added Se", "place": "1.0 Å into the Al₀.₂₅Ga₀.₇₅N from interface 1", "bonds_angstrom": {"N126": 1.866, "N131": 1.866, "N132": 1.882, "Se293": 2.375}, "iao_charge": 0.96, "Al 2p shift, eV": {"HSE06": 0.4}, "change_eV": {"HSE06": -0.01, "r²SCAN": -0.02}}, {"atom": "N272", "which": "2.9 Å from the defect's centre", "place": "1.1 Å into the amorphous Si₃N₄ from interface 1", "bonds_angstrom": {"Si215": 1.718, "Si201": 1.771, "Ga139": 1.909}, "bond_angles_degrees": [99, 124, 127], "iao_charge": -0.86}], "near_atoms_angstrom": {"Se293": [0.0, 0.0, 0.0], "Si218": [-1.98, -0.89], "Si200": [1.5, -1.68, 0.4], "Al144": [0.14, -2.36], "N240": [-2.82, 0.55], "N272": [1.63, 2.43, -0.32], "N269": [-1.43, -1.22, 2.37], "N238": [2.91, -0.94, -0.25], "N284": [1.57, -1.62, 2.11], "N131": [1.08, -1.1, -2.84], "N290": [0.88, -3.11, -0.25], "Si213": [0.19, -1.31, 3.04], "N289": [2.41, 0.94, 2.08], "N126": [-2.0, -2.67], "N132": [0.16, 1.93, -2.77], "N241": [0.02, 2.71, 2.05], "N276": [-2.79, -2.12]}}, {"charge": "0", "net_spin_moment_mu_B": 0, "place": "1.4 Å into the amorphous Si₃N₄ from interface 1", "new_bonds_angstrom": {"Al144–Se293": 2.38, "Si200–Se293": 2.29, "Si218–Se293": 2.27}, "atoms_with_a_hole": [{"atom": "Se293", "which": "added", "place": "1.4 Å into the amorphous Si₃N₄ from interface 1", "bonds_angstrom": {"Si218": 2.267, "Si200": 2.288, "Al144": 2.376}, "bond_angles_degrees": [103, 104, 106], "iao_charge": -0.14, "Se 3d binding energy from the valence edge of Al₀.₂₅Ga₀.₇₅N, less that of gaseous H₂Se from the vacuum, eV": {"HSE06": -9.98, "r²SCAN": -9.48, "PBEsol": -9.2}}, {"atom": "Si218", "which": "bonded to the added Se", "place": "2.1 Å into the amorphous Si₃N₄ from interface 1", "bonds_angstrom": {"N276": 1.707, "N240": 1.774, "N269": 1.786, "Se293": 2.267}, "iao_charge": 1.29, "parts_of_PBEsol's_shift_eV": {"initial_state": 0.04, "final_state": -0.3}, "change_eV": {"HSE06": -0.36, "r²SCAN": -0.39}, "parts_of_PBEsol's_change_eV": {"initial_state": -0.12, "final_state": -0.25}}, {"atom": "Al144", "which": "bonded to the added Se", "place": "1.0 Å into the Al₀.₂₅Ga₀.₇₅N from interface 1", "bonds_angstrom": {"N132": 1.87, "N126": 1.872, "N131": 1.875, "Se293": 2.376}, "iao_charge": 0.95, "Al 2p shift, eV": {"HSE06": 0.0, "r²SCAN": -0.02, "PBEsol": -0.02}, "change_eV": {"HSE06": -0.4, "r²SCAN": -0.4}, "parts_of_PBEsol's_change_eV": {"final_state": -0.14}}, {"atom": "N272", "which": "2.9 Å from the defect's centre", "place": "1.1 Å into the amorphous Si₃N₄ from interface 1", "bonds_angstrom": {"Si215": 1.702, "Si201": 1.729, "Ga139": 1.858}, "bond_angles_degrees": [89, 123, 131], "iao_charge": -1.07, "N 1s shift, eV": {"r²SCAN": -0.6, "PBEsol": -0.6}, "parts_of_PBEsol's_shift_eV": {"initial_state": -1.03, "final_state": 0.43}, "parts_of_PBEsol's_change_eV": {"initial_state": -0.16, "final_state": 0.03}}], "near_atoms_angstrom": {"Se293": [0.0, 0.0, 0.0], "Si218": [-1.96, -0.9, 0.69], "Si200": [1.5, -1.68, 0.39], "Al144": [-2.36], "N240": [-2.82, 0.11], "N272": [1.61, 2.43, -0.32], "N269": [-1.41, -1.22, 2.36], "N238": [2.92, -0.95], "N284": [1.59, -1.61, 2.11], "N131": [1.08, -1.1, -2.84], "N290": [0.91, -3.12, -0.25], "Si213": [-1.29, 3.03], "N289": [2.45, 0.97, 2.05], "N126": [-2.0, -2.69], "N132": [0.14, 1.93, -2.81], "N241": [0.1, 2.78, 2.05], "H160": [-0.96, 3.32]}, "PBEsol's initial-state changes of the near atoms' lines, with no hole, eV": {"Si218 2p": -0.12, "Si200 2p": -0.11, "N240 1s": -0.11, "N272 1s": -0.16, "N269 1s": 0.07, "N238 1s": -0.06, "N284 1s": 0.09, "N131 1s": 0.05, "N290 1s": 0.12, "Si213 2p": 0.16, "N289 1s": 0.06, "N126 1s": 0.04, "N132 1s": -0.12, "N241 1s": -0.05}}], "agreement_of_the_functionals_on_the_changes": {"margin": 0.1, "all methods": {"on_each_atom's_sign": {"agree": 6, "disagree": 0, "too_close_to_tell": 2}, "on_each_pair's_order": {"agree": 25, "disagree": 0, "too_close_to_tell": 3}}, "r²SCAN against HSE06": {"on_each_atom's_sign": {"agree": 6, "disagree": 0, "too_close_to_tell": 2}, "on_each_pair's_order": {"agree": 25, "disagree": 0, "too_close_to_tell": 3}, "mean_difference": -0.03, "mean_absolute_difference_as_percent_of_the_mean_size": 5.0, "mean_absolute_difference_in_changes_between_atoms_as_percent_of_their_mean_size": 3.1}, "PBEsol against HSE06": {"on_each_atom's_sign": {"agree": 6, "disagree": 0}, "on_each_pair's_order": {"agree": 13, "disagree": 0, "too_close_to_tell": 2}, "mean_difference": -0.055, "mean_absolute_difference_as_percent_of_the_mean_size": 8.5, "mean_absolute_difference_in_changes_between_atoms_as_percent_of_their_mean_size": 8.0}}, "median minutes for one hole on 32 CPUs, with each functional starting from the last one's orbitals": {"PBEsol": 5.2, "r²SCAN": 6.0, "HSE06": 45.8}, "run_times": ["single points of the ground state in VASP, in PBEsol, then r²SCAN, then HSE06, 4 runs (291 to 292 atoms): 3,664 to 7,129 s each on 32 vCPUs (AMD EPYC, Intel Xeon).", "single points with a core hole in VASP, in PBEsol, then r²SCAN, then HSE06, 22 runs (291 to 292 atoms): 2,331 to 7,760 s each on 32 vCPUs (AMD EPYC, Intel Xeon).", "single points with a core hole and no empty bands in VASP, from PBEsol's ground state, in PBEsol, then r²SCAN (291 atoms): 1,017 s on 32 vCPUs (AMD EPYC).", "single points with a core hole in VASP, in PBEsol, then r²SCAN (291 atoms): 3,077 s on 32 vCPUs (AMD EPYC)."]}